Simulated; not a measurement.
{"formula": "Na3CrV3Se8", "space_group": "R-3m", "property": "magnetic ground state among collinear orders", "method": {"name": "r²SCAN", "program": "dft", "known_error": "On metals of V to Ni other than oxides and halides in our tests, it told rightly whether a magnet has a net moment or is an antiferromagnet in 82 of 96, made strong magnets' net moments 14% too large on average, and gave moments to 13 of 22 that have no magnetic order. Its competing phases and elements may have used any of our builds. Put on one zero, their energies agreed within 0.13 meV per atom in nine of ten, but about one magnetic run in fifty ended in another state."}, "notes": ["The moments are spins alone, and a site's is that within a sphere whose radius is about 0.4 of its atom's shortest bond.", "A label such as Se1 counts that element's sites, in the structure's order.", "The polarisation is averaged over about 0.1 eV.", "In our tests r²SCAN made most magnetic metals' net moments too large, a few by over half. A weak moment can be several times too large, and even a large one may not be real.", "Without a U, r²SCAN can turn an insulating sulfide or selenide with moments into a metal, as r²SCAN did GaV₄S₈ in our tests, though most such metals had no gap in HSE06 either."], "caution": "Some of these results are doubtful; see the notes after them.", "values": {"magnetic_order": "ferromagnetic", "kind_of_order_is_decided_in_this_method": false, "net_moment_μB_per_formula_unit": 8.0, "magnetisation_T": 0.29, "site_moments_μB": {"Cr": 2.99, "V": 1.73, "Se1": -0.1, "Se2": -0.12}, "spin_polarisation_at_fermi_level_percent": 99, "whole_band_gap_of_the_insulating_spin_eV": 1.16, "list_of_orders": [{"order": "parallel spins", "energy_meV_per_magnetic_atom": 0}, {"order": "spins opposed in none of the Cr–V pairs at 3.68 Å, none of the V–V pairs at 3.68 Å and all of the Cr–V pairs at 7.30 Å", "energy_meV_per_magnetic_atom": 2.3}, {"order": "spins opposed in 1/3 of the Cr–V pairs at 3.68 Å, 1/3 of the V–V pairs at 3.68 Å and 1/6 of the Cr–V pairs at 7.30 Å", "energy_meV_per_magnetic_atom": 18.9}, {"order": "Cr opposed to V (spins opposed in all of the Cr–V pairs at 3.68 Å, none of the V–V pairs at 3.68 Å and all of the Cr–V pairs at 7.30 Å)", "energy_meV_per_magnetic_atom": 28}]}, "structure": {"cell": {"a": 7.355, "c": 20.939}, "sites": [["Na", "9d", 0.5, 0, 0.5], ["Cr", "3a", 0, 0, 0], ["V", "9e", 0.5, 0, 0], ["Se", "6c", 0, 0, 0.2646], ["Se", "18h", 0.1665, 0.8335, 0.5984]], "relaxed_in": "r²SCAN", "starting_structure": "a calculated one from the Alexandria database"}, "ground_state": {"method": "r²SCAN", "program": "dft", "energy_above_hull_meV_per_atom": 24}, "notes_on_the_results": {"notes": ["By their coarse meshes of k-points, the list's energies can be several meV off.", "The magnetic order is undecided, since the lowest states are too close to rank with confidence. One of them has opposed spins and no net moment, and the values are for another.", "This is the lowest state found from 11 collinear starts. The list's distances and energies, per Cr or V atom, are from rougher runs with fewer k-points, on the structure relaxed from parallel spins. With the full k-points, and relaxed only where that promised a gain, the best other state lies 2.2 meV per Cr or V atom higher. The list leaves out further states, from +19.4 up.", "It is a half-metal, with its gap in the minority spin."]}}